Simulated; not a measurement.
{"formula": "Tl2BiNpO6", "space_group": "Fm-3m", "property": "effective masses", "method": {"name": "r²SCAN without spin–orbit coupling or phonons, as the bare bands' conductivity masses, averaged over each edge's carriers at 300 K", "program": "The DFT code and BoltzTraP2 26.3.1"}, "notes": ["The distance to the next band is the least at one k-point, among the states within 0.1 eV of the edge.", "In reality an actinide's 5f bands are much changed by spin–orbit coupling and by correlation, which are left out, so the figures for any edge that is made of them are only a rough guide.", "The remaining notes are on the crystal's structure and ground state.", "Where empty 5f levels set the gap, that in r²SCAN can be far narrower than a hybrid functional's, and we haven't tested it against measurement.", "With spin–orbit coupling a gap in r²SCAN is usually too narrow, so it needn't be nearer the real one than the gap without."], "caution": "Some of these results are doubtful; see the notes after them.", "structure": {"cell": {"a": 8.721}, "sites": [["Tl", "8c", 0.25, 0.25, 0.25], ["Bi", "4a", 0, 0, 0], ["Np", "4b", 0.5, 0.5, 0.5], ["O", "24e", 0.2681, 0, 0]], "relaxed_in": "r²SCAN", "starting_structure": "a calculated one from the Alexandria database"}, "values": {"electron_mass_mₑ": 25, "electron_density_of_states_mass_mₑ": 28, "effective_density_of_conduction_states_at_300_K_per_cm3": 3.8e+21, "conduction_bottom_at": "X", "distance_to_the_next_conduction_band_eV": 0.75, "hole_mass_mₑ": 1.9, "hole_density_of_states_mass_mₑ": 5.2, "effective_density_of_valence_states_at_300_K_per_cm3": 3e+20, "valence_top_at": "L", "distance_to_the_next_valence_band_eV": 0.69}, "ground_state": {"method": "r²SCAN", "program": "dft", "energy_above_hull_meV_per_atom": 92, "magnetic_order": "none"}, "notes_on_the_results": {"notes": ["The gap of these bands, 0.51 eV, is well under HSE06's with spin–orbit coupling, 1.48, so their edges may be other states than the real ones, or have other shapes."], "on_the_method": {"known_error": "We have no test on bands as narrow as its electrons', whose masses depend strongly on the functional, and whose real carriers often hop as small polarons."}}, "run_times": {"this_property": ["r²SCAN single point with band energies, 3 runs (10 atoms, 5×5×5 k-mesh): from 9 s (bands at 20 k-points) to 22 s (bands at 111 k-points) on 4 vCPUs (Intel Xeon), summing to 53 s.", "r²SCAN single point with band energies, 2 runs (10 atoms, 5×5×5 k-mesh, bands at 320 k-points): 18 s each on 16 vCPUs (Intel Xeon).", "BoltzTraP2, band interpolation and Boltzmann transport (10 atoms, 2 bands, 204 irreducible k-points): 4 s on 4 vCPUs (AMD EPYC).", "Together these used 13 vCPU-minutes."]}}